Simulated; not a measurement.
{"formula": "Ag2Al2Te3S", "space_group": "C2", "property": "electronic permittivity and Born charges", "method": {"name": "HSE06 perturbation theory, with the ions held, on the structure from r²SCAN+rVV10", "program": "dft", "known_error": "In our tests of HSE06 on 19 crystals without moments, the electronic permittivity was typically 2% from the measured one, and at worst 35% too low."}, "notes": ["Those differ slightly, which adds to the error of any difference between the runs, and can by itself fail a check.", "The indices and the reflectance, at normal incidence, hold well below the gap and above the vibrations, and the polarisability is by Clausius and Mossotti's relation. A single permittivity is a mean over directions, and the single index and the reflectance follow from the mean electronic permittivity. The principal indices are listed lowest first, and the birefringence is their spread.", "Tensors have x along a and y in the plane of a and b, and a Born tensor is that of the atom at its site's listed position, with a row for each direction of the field. An element's sites are numbered in the structure's order.", "The structure's stability wasn't tested in HSE06.", "The values leave out spin–orbit coupling.", "The remaining notes are on the crystal's structure and ground state.", "r²SCAN+rVV10 puts Cu's and Ag's filled d levels too high, so such a compound's gap is typically 0.6 to 1.1 eV too narrow, and can close."], "caution": "Some of these results are doubtful; see the notes after them.", "values": {"electronic_permittivity": 6.74, "refractive_index": 2.6, "principal_refractive_indices": [2.555, 2.615, 2.615], "birefringence": 0.06, "reflectance_below_the_gap": 0.197, "electronic_polarisability_Å3_per_formula_unit": 34.6, "electronic_permittivity_tensor": [[6.53, 0, 0.02], [0, 6.84, 0], [0.02, 0, 6.84]], "born_charges_e": [{"site": "Ag", "mean": 1.08, "tensor": [[0.93, 0.05, -0.09], [0, 1.17, -0.01], [-0.07, -0.09, 1.14]]}, {"site": "Al", "mean": 2.55, "tensor": [[2.59, 0.02, 0.06], [-0.07, 2.49, 0.15], [0.05, -0.18, 2.56]]}, {"site": "Te1", "mean": -1.64, "tensor": [[-1.03, 0, -0.05], [0, -1.62, 0], [-0.18, 0, -2.28]]}, {"site": "Te2", "mean": -1.63, "tensor": [[-1.51, 0.39, -0.19], [0.52, -1.76, 0.2], [-0.15, 0.26, -1.62]]}, {"site": "S", "mean": -2.35, "tensor": [[-2.98, 0, 0.48], [0, -2.19, 0], [0.52, 0, -1.89]]}]}, "structure": {"cell": {"a": 12.931, "b": 6.252, "c": 6.12, "beta": 116.75}, "sites": [["Ag", "4c", 0.1121, 0, 0.8313], ["Al", "4c", 0.1183, 0.4647, 0.3849], ["Te", "2a", 0, 0.7032, 0], ["Te", "4c", 0.2476, 0.2207, 0.2635], ["S", "2b", 0, 0.2751, 0.5]], "relaxed_in": "r²SCAN+rVV10", "starting_structure": "a calculated one, made by putting other elements into a structure from the Materials Project or the Crystallography Open Database and relaxing it with the learned potential PET-OMat"}, "ground_state": {"method": "r²SCAN+rVV10", "program": "dft", "energy_above_hull_meV_per_atom": 37, "magnetic_order": "none"}, "notes_on_the_results": {"notes": ["The field's k-mesh was a little too coarse. So HSE06's response is corrected by two thirds of the change that r²SCAN shows from that mesh to a converged one, since HSE06's electronic permittivity changed by about that share in our tests. Uncorrected, the mean electronic permittivity is 6.62."]}, "run_times": {"this_property": ["HSE06 single point (8 atoms, 24 k-points): 21 s on 16 vCPUs (AMD EPYC).", "HSE06 DFPT permittivity and Born charges with their ground state (8 atoms, 24 k-points): 11 min on 16 vCPUs (AMD EPYC).", "HSE06 DFPT permittivity and Born charges with their ground state (8 atoms, 75 k-points): 19 min on 32 vCPUs (AMD EPYC).", "r²SCAN DFPT permittivity and Born charges with their ground state (8 atoms, 24 k-points): 98 s on 4 vCPUs (AMD EPYC).", "r²SCAN DFPT permittivity and Born charges with their ground state (8 atoms, 75 k-points): 91 s on 16 vCPUs (AMD EPYC).", "r²SCAN DFPT permittivity and Born charges with their ground state (8 atoms, 72 k-points, further k-points of its own for the field's response): 35 s on 16 vCPUs (AMD EPYC).", "Together these used 14 vCPU-hours."]}}